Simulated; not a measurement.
{"formula": "NiAu2F8", "space_group": "C2", "property": "band gap and magnetic moments under pressure", "method": {"name": "r²SCAN+U+rVV10 (U = 2.4 eV on Ni), from cells of slightly less and more volume with the shape and atoms relaxed, at 0 K", "program": "dft", "known_error": "In our tests of r²SCAN on nine mostly stiff crystals without moments, the gap's dE/d ln V was on average 1.0 eV from the measured one and its dE/dP 7 meV per GPa, though a soft crystal's error per GPa can be many times that, and those tests say nothing of a magnet's slopes."}, "notes": ["Its molecules, chains or layers are only weakly bound to one another, so the modulus, and any slope per GPa, is rough.", "The slopes leave out spin–orbit coupling, which can change them.", "The remaining notes are on the crystal's structure and ground state.", "In our tests on five chlorides and bromides, the gap in r²SCAN with a U was up to 1.5 eV too narrow. We have tested no fluoride, whose gap may be several eV too narrow.", "With spin–orbit coupling a gap in r²SCAN+U+rVV10 is usually too narrow, so it needn't be nearer the real one than the gap without.", "r²SCAN+U+rVV10 can choose the wrong magnetic order, or give one to a crystal that really has none."], "structure": {"cell": {"a": 11.191, "b": 5.324, "c": 5.1, "beta": 92.6}, "sites": [["Ni", "2a", 0, 0, 0], ["Au", "4c", 0.1894, 0.4461, 0.7652], ["F", "4c", 0.0408, 0.2647, 0.7454], ["F", "4c", 0.0924, 0.7566, 0.7872], ["F", "4c", 0.1559, 0.1103, 0.2077], ["F", "4c", 0.221, 0.6434, 0.2714]], "relaxed_in": "r²SCAN+U+rVV10 (U = 2.4 eV on Ni)", "starting_structure": "a calculated one from the Alexandria database"}, "values": {"gap_slope_with_pressure_meV_per_GPa": -45.0, "gap_slope_with_log_volume_eV": 1.57, "least_direct_gap_slope_with_log_volume_eV": 1.52, "log_moment_slope_with_log_volume": -0.01, "hydrostatic_bulk_modulus_GPa": 35.0}, "ground_state": {"method": "r²SCAN+U+rVV10", "program": "dft", "energy_above_hull_meV_per_atom": 48, "band_gap_eV": 2.35, "band_gap_with_spin_orbit_eV": 2.16, "magnetic_order": "antiferromagnetic"}, "notes_on_the_results": {"notes": ["With 2% less and more volume (steps of 0.02 in ln V), and the shape and atoms relaxed, in the same magnetic order, the pressure changes by +0.76 and −0.64 GPa, which is a bulk modulus of 35.0 GPa. Each 1% of volume changes a by 0.11%, b by 0.20% and c by 0.67%, and the angles too.", "The r²SCAN+U+rVV10 gap changes by −33 meV when squeezed and by +30 meV when stretched, so dE/d ln V is 1.57 eV and dE/dP is −45.0 meV per GPa.", "The least direct gap changes by −32 meV when squeezed and by +29 meV when stretched, so its dE/d ln V is 1.52 eV and its dE/dP is −43.4 meV per GPa.", "The integral of the spin density's size, which is 0.19 μB per atom, changes by +0.02% when squeezed and by −0.02% when stretched, so d ln m/d ln V is −0.01.", "The remaining notes are on the crystal's structure and ground state.", "The crystal lies 48 meV per atom above another structure of this formula, a measured one (COD 1510404) in space group P2_1/c."]}, "run_times": {"this_property": ["r²SCAN+U+rVV10 relaxation in a fixed cell, 9 runs (22 atoms, 144 k-points, spin-polarised): from 29 s (2 steps) to 2.2 min (5 steps) on 16 vCPUs, summing to 12 min.", "r²SCAN+U+rVV10 single point with band energies, 3 runs (22 atoms, 144 k-points, bands at 53 k-points, spin-polarised): 62 s to 1.8 min each on 16 vCPUs (Intel Xeon), summing to 4.3 min.", "Together these used 4.4 vCPU-hours."]}}